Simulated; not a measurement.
{"formula": "Ra2CaPtO6", "space_group": "Fm-3m", "property": "band gap", "method": {"name": "HSE06, without phonons or spin–orbit coupling", "program": "The DFT code, with its own PAW data", "known_error": "In our one test on a magnet of a 4d or 5d metal HSE06's gap was about 2 eV wider than the measured one, and in 44 magnetic insulators of 3d metals it missed by 0.7 eV on average."}, "notes": ["HSE06 with spin–orbit coupling isn't set up here for magnets.", "Spin–orbit coupling, which is left out, may change this gap.", "The remaining notes are on the crystal's structure and ground state.", "Nearly all the compounds of Ra from which the hull is built are copies of like elements' compounds, so a missing competing phase is likelier than usual.", "Without a U, r²SCAN can turn an insulating oxide or halide with moments into a metal.", "The magnetic orders were compared without spin–orbit coupling, which is strong on Pt, and can change which is lowest.", "r²SCAN can give a metal moments that are too large, or that the real one lacks, and can choose the wrong order."], "caution": "Some of these results are doubtful; see the notes after them.", "values": {"band_gap_eV": 0.72, "gap_type": null, "least_direct_gap_eV": null, "band_gap_with_spin_orbit_eV": null, "sizes_of_the_largest_moments_within_atomic_spheres_μB": {"Pt": 0.75, "O": 0.18}}, "structure": {"cell": {"a": 8.469}, "sites": [["Ra", "8c", 0.25, 0.25, 0.25], ["Ca", "4a", 0, 0, 0], ["Pt", "4b", 0.5, 0.5, 0.5], ["O", "24e", 0.2692, 0, 0]], "relaxed_in": "r²SCAN", "starting_structure": "a guess, made by putting other elements into another crystal's structure, with its cell estimated from like compounds, by learned potentials and a fit to DFT's volumes"}, "ground_state": {"method": "r²SCAN", "program": "dft", "energy_above_hull_meV_per_atom": 0, "band_gap_eV": 0.0, "band_gap_with_spin_orbit_eV": 0.0, "magnetic_order": "ferromagnetic"}, "notes_on_the_results": {"notes": ["By itself the majority spin has a gap of 4.42 eV, and the minority spin one of 0.72.", "The band edges were sought over the whole zone, but the least direct gap wasn't.", "HSE06's state is the lowest that the DFT code found in a search among other orbitals, spin states and valences, in the ground state's cell and magnetic order.", "It lies 12 meV per atom below the state that HSE06 reaches without a search, which has no gap.", "Its electrons have less symmetry than the structure, which wasn't relaxed in that state.", "A distortion would probably widen the gap.", "The search can miss a lower state, and doesn't try orders of the charges or orbitals that need a larger cell.", "The gap is from a k-mesh of 125 points, and changes by under 1% on one of 343.", "HSE06 can hold up moments and open a false gap in a compound of a 4d or 5d metal that is really a metal, as many ruthenates and molybdates are.", "The structure was relaxed as a metal's, since r²SCAN leaves it no gap.", "The remaining notes are on the crystal's structure and ground state.", "By the formula's charges, its Pt has four 5d electrons, and in an octahedron spin–orbit coupling usually leaves such an ion with no moment (J = 0). So the real crystal may well have no moments on Pt, and no order of them. In our tests K₂OsBr₆ and Ba₂YIrO₆ kept their moments even with the coupling, though both are really non-magnetic (Warzanowski et al., doi:10.1103/PhysRevB.108.125120, 2023; and Hammerath et al., arXiv:1707.06027, 2017)."]}, "run_times": {"this_property": ["HSE06 single point (10 atoms, 5×5×5 k-mesh, spin-polarised): 22 s on 16 vCPUs (Intel Xeon).", "HSE06 search for a lower state of the electrons (10 atoms, 5×5×5 k-mesh, spin-polarised): 10 min on 16 vCPUs (Intel Xeon).", "HSE06 single point with a search for the band edges (10 atoms, 5×5×5 k-mesh, spin-polarised): 33 s on 16 vCPUs (Intel Xeon).", "HSE06 single point with a search for the band edges, on a denser k-mesh (10 atoms, 7×7×7 k-mesh, spin-polarised): 78 s on 16 vCPUs (Intel Xeon).", "Together these used 3.3 vCPU-hours."]}}